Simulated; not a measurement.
{"formula": "ZrAuAl2", "space_group": "Cmcm", "property": "Mössbauer parameters", "of": {"nucleus": "197Au"}, "method": {"name": "r²SCAN", "program": "dft", "known_error": "Those of linear gold(I) were 11 to 38% too small, and those of square-planar gold(III) up to 1.9 mm/s off, most of all where the measured one is near zero."}, "notes": ["Spin–orbit coupling is left out, which can move the gradients at and beside Au. In our tests it moved some heavy elements' by next to nothing, and Bi's in Bi₂Se₃ by over half.", "The line was fitted to shifts from −1.47 to +2.45 mm/s, so one outside that range may be further off."], "caution": "The crystal's structure or ground state is in some doubt; see the notes after the results.", "values": {"sites": {"Au": {"isomer_shift_mm_per_s": null, "quadrupole_splitting_mm_per_s": 2.42, "Vzz_1e21_V_per_m2": 20.9, "asymmetry": 0.76, "Vzz_axis": "along c"}}}, "structure": {"cell": {"a": 4.106, "b": 10.285, "c": 6.73}, "sites": [["Zr", "4c", 0, 0.0632, 0.25], ["Au", "4c", 0, 0.7749, 0.25], ["Al", "8f", 0, 0.3784, 0.0558]], "relaxed_in": "r²SCAN", "starting_structure": "a calculated one from the Alexandria database"}, "ground_state": {"method": "r²SCAN", "program": "dft", "energy_above_hull_meV_per_atom": 50, "magnetic_order": "none"}, "notes_on_the_results": {"notes": ["The parameters are for atoms at rest. Velocities are for the γ ray of 77.3 keV. The splitting has the sign of eQVzz, for the ground level's tabulated quadrupole moment Q of +547 mb (Stone, IAEA, INDC(NDS)-0833, 2021).", "At Au the isomer shift comes out as +4.75 mm/s.", "By Löwdin's projections in the DFT code, Au's d orbitals hold 9.51 electrons, and dxy + dx²−y² − (dxz + dyz)/2 − dz² is −0.01, with z along the axis of Vzz. These counts move charge from anions to cations, so they compare only between sites with like neighbours, and to about 0.03 electron. A positive imbalance makes Vzz more positive, but uneven p orbitals, which aren't counted, often outweigh it.", "The isomer shift is against a source in Pt, from the density at the nucleus by a straight line that is fitted to the measured shifts of 12 sites. It misses those by nearly a fifth of their range, so the shift isn't given as a value.", "The remaining notes are on the crystal's structure and ground state.", "Another structure of this formula, one from Alexandria in space group P4/mmm, lies 17 meV per atom below the crystal."]}, "run_times": {"this_property": ["r²SCAN single point with electric field gradients (8 atoms, 2,880 k-points): 44 s on 4 vCPUs (Intel Xeon).", "r²SCAN single point with electric field gradients on a coarser k-mesh as a check (8 atoms, 1,344 k-points): 46 s on 4 vCPUs (Intel Xeon).", "r²SCAN single point (8 atoms, 600 k-points): 18 s on 4 vCPUs (AMD EPYC).", "Together these used 7.2 vCPU-minutes."]}}